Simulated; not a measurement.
{"formula": "Se2Cl2", "space_group": "P2_1/c", "property": "band gap", "method": {"name": "HSE06, without phonons or spin–orbit coupling, but for the values that name the coupling", "program": "dft", "known_error": ""}, "notes": ["HSE06's band edges were sought on its k-mesh, at points where the ground state's bands lie at or near their edges, and where its own levels pointed to a narrower gap. So a place that symmetry doesn't fix is usually taken from those bands, and is only rough.", "Coordinates of k are in the reciprocal axes of the conventional cell."], "structure": {"cell": {"a": 7.07, "b": 13.672, "c": 4.781, "beta": 95.64}, "sites": [["Se", "4e", 0.0996, 0.1418, 0.4204], ["Se", "4e", 0.2963, 0.0477, 0.6937], ["Cl", "4e", 0.169, 0.6461, 0.8629], ["Cl", "4e", 0.4474, 0.1498, 0.0121]], "relaxed_in": "r²SCAN+rVV10", "starting_structure": "a measured one from the Crystallography Open Database"}, "values": {"band_gap_eV": 3.05, "gap_type": "indirect", "valence_top_at": "near k = (0.44, 0, −0.44)", "conduction_bottom_at": "near k = (0.07, 0, −0.41)", "least_direct_gap_eV": 3.1, "least_direct_gap_at": "near k = (0.06, 0, −0.46)", "band_gap_with_spin_orbit_eV": 3.04}, "ground_state": {"method": "r²SCAN+rVV10", "program": "dft", "energy_above_hull_meV_per_atom": 41, "band_gap_eV": 2.22, "magnetic_order": "none"}, "notes_on_the_results": {"notes": ["The gap with spin–orbit coupling is HSE06's, less the 0.01 eV that the coupling takes from the gap in r²SCAN on this structure."]}, "run_times": {"this_property": ["HSE06 single point with band energies (16 atoms, 20 k-points, bands at 9 k-points): 35 s on 16 vCPUs (AMD EPYC).", "r²SCAN single point (16 atoms, 20 k-points): 11 s on 4 vCPUs (AMD EPYC).", "r²SCAN single point (16 atoms, 96 k-points): 12 s on 16 vCPUs (AMD EPYC).", "r²SCAN single point with band energies, 2 runs (16 atoms, 20 k-points): 8 s (bands at 36 k-points) and 17 s (bands at 103 k-points) on 16 vCPUs (AMD EPYC).", "r²SCAN single point with band energies (16 atoms, 20 k-points, bands at 14 k-points): 24 s on 4 vCPUs (AMD EPYC).", "r²SCAN+SOC single point with band energies (16 atoms, 20 k-points, with a search for the band edges over many further k-points): 43 s on 16 vCPUs (AMD EPYC).", "Together these used 33 vCPU-minutes.", "Of these, the runs added for a study of the band edges with spin–orbit coupling (methods run: r²SCAN, r²SCAN+SOC) used 24 vCPU-minutes.", "A calculation may also rest on runs that weren't added for it."]}}